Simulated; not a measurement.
{"material": "Nb₅Si₃ on 3C-SiC(110)", "family": "contacts to silicon carbide", "design": {"semiconductor": "3C-SiC", "face": "(110)", "contact": "Nb5Si3"}, "name": "Nb₅Si₃ on 3C-SiC(110)", "semiconductor": "3C-SiC", "semiconductor_face": "(110)", "contact": "Nb5Si3", "contact_structure": "relaxed from COD 1528784", "contact_space_group": "I4/mcm", "spin": "none, so any magnetic order is left out", "terminating_element": null, "segregated_element": null, "method": "Periodic cells of alternating semiconductor and contact, each with two interfaces and its own orientation of the contact, which takes the strain. The learned potential PET-MAD chose each cell's endings and arrangement. Our DFT code then relaxed all but the semiconductor's middle in r²SCAN (PAW, 480 eV). A barrier joins r²SCAN's Fermi level to the bulk's HSE06 band edges through the electrostatic potential in that middle, with spin–orbit coupling in the valence edge. It and the interface energy are means of the cell's two interfaces. The interface energy is against the bulk semiconductor and the strained contact, whose strain energy is the learned potential's, at the chemical potentials given, which are in the middle of any range that is left free, and against the pure element for any added atoms. That with no reservoir has each cell at the potentials that favour it least, of those that the two crystals allow. A relaxation has settled once its forces are under 0.12 eV/Å and the next step promises under 0.03 eV, or once they are under 0.35 eV/Å and two steps have gained under 0.03 eV.", "check_against_measurements": {"summary": "This method failed its comparison with measurements on such contacts. Against 8 published barriers of cleanly laid or reacted contacts on bare 6H-SiC, it was 0.39 eV off (root mean square), and 0.18 eV too high on average. Seven more, on oxygen-covered 3C-SiC, were 0.71 eV too low. Over all 15, the difference between two contacts was 0.51 eV off, which is worse than the 0.41 eV of predicting none, and had the right sign in only 12 of 23 pairs that differ by 0.2 eV or more. Most compounds, and interface energies, are unchecked. The calculated gaps are 0.11 to 0.14 eV under the measured ones in Hara's thesis (Kyoto University). So these values are this method's, and aren't known to be a real contact's.", "properties": {}}, "notes": ["with one cell, the barrier is that of the arrangement found, and another search could give a different one", "every interface is clean and at 0 K; the search lets the outer 3 to 4 Å of each crystal mix, which for a reactive metal can take up most or all of the contact, as that may be only 11 Å thick", "the search is short and can miss the lowest arrangement, and the barriers have no image lowering or band bending", "the k-mesh is shifted to leave out the zone's centre, so states at a band's very edge aren't sampled; a negative barrier means that the Fermi level lies in the band, and its size is rough", "VASP supplied the band edges' small steps from the k-mesh to the true extrema, and the spin–orbit shift"], "electron_barrier_eV": 0.42, "hole_barrier_eV": 1.8, "hse06_band_gap_eV": 2.22, "interface_energy_J_per_m2": 2.51, "interface_energy_with_no_reservoir_J_per_m2": 2.53, "values_are": "means over the cells", "cells_without_a_result": 0, "barrier_standard_error_eV": 0.27, "barrier_standard_error_is": "from the 0.27 eV by which such a contact's cells usually scatter", "chemical_potentials_against_the_elements_eV": {"Si": -0.36, "C": -0.36, "Nb": -0.97}, "cells": [{"contact_face": "(110)", "contact_strains_percent": [3.6, -6.5], "area_angstrom2": 53.6, "formula": "C48Nb26Si64", "electron_barrier_eV": 0.42, "hole_barrier_eV": 1.8, "interface_energy_J_per_m2": 2.51, "k_mesh": [4, 4, 1], "largest_force_eV_per_angstrom": 0.07, "relaxation_settled": true, "thickest_mixed_layer_angstrom": 0.0, "contact_atoms": 42, "contact_atoms_over_3.6_angstrom_from_the_semiconductors": 28, "structure_from_the_learned_potential": {"lattice_angstrom": [[6.157, 4.354, 0.0], [-6.157, 4.354, 0.0], [1.535, 2.171, 31.229]], "species": ["Si", "Nb", "Nb", "Si", "Si", "Nb", "Nb", "Nb", "Nb", "Si", "C", "Si", "Si", "C", "C", "C", "Si", "Si", "Si", "C", "C", "C", "C", "Si", "Si", "Si", "Si", "C", "Si", "C", "Si", "C", "Si", "C", "Si", "C", "Si", "C", "Si", "C", "Si", "C", "Si", "C", "Si", "C", "Si", "C", "Si", "C", "Si", "C", "Si", "C", "Si", "C", "Si", "C", "Si", "C", "Si", "C", "Si", "C", "Si", "C", "Si", "C", "Si", "C", "Si", "C", "Si", "C", "Si", "C", "Si", "C", "Si", "C", "Si", "C", "Si", "C", "Si", "C", "Si", "C", "Si", "C", "Si", "Si", "Si", "C", "C", "C", "C", "Si", "Si", "Si", "C", "C", "C", "Si", "Si", "C", "Si", "Nb", "Nb", "Nb", "Nb", "Si", "Si", "Nb", "Nb", "Si", "Nb", "Nb", "Nb", "Nb", "Si", "Si", "Si", "Nb", "Nb", "Nb", "Nb", "Si", "Si", "Nb", "Nb", "Si", "Nb", "Nb", "Nb", "Nb", "Si", "Si"], "cartesian_positions_angstrom": [[0.006, 0.023, -12.079], [-1.824, 4.361, -11.794], [1.839, 4.363, -11.793], [-2.998, 2.154, -11.0], [3.014, 2.149, -11.001], [0.006, 2.181, -10.769], [0.002, 6.589, -10.73], [4.373, 4.306, -10.156], [-4.366, 4.308, -10.154], [0.018, 4.426, -9.807], [-0.002, 7.687, -8.523], [-1.634, 2.194, -8.494], [1.638, 2.194, -8.491], [0.002, 3.193, -8.434], [-3.165, 3.27, -8.441], [3.165, 3.275, -8.439], [1.493, 6.536, -8.423], [-1.496, 6.539, -8.425], [-0.0, 0.046, -6.974], [1.524, 5.394, -6.937], [-1.524, 5.394, -6.939], [-1.547, 1.109, -6.929], [1.548, 1.108, -6.928], [-3.102, 4.344, -6.939], [3.104, 4.346, -6.938], [-0.0, 4.305, -6.909], [1.534, 6.533, -5.391], [-0.001, 3.252, -5.374], [-1.534, 6.533, -5.392], [-3.082, 3.265, -5.385], [-1.546, 2.178, -5.38], [3.082, 3.265, -5.385], [1.544, 2.179, -5.38], [0.0, 7.633, -5.421], [-3.079, 4.354, -3.848], [1.539, 5.442, -3.848], [0.0, 0.0, -3.848], [-1.539, 5.442, -3.848], [0.0, 4.354, -3.848], [-1.539, 1.088, -3.848], [3.079, 4.354, -3.848], [1.539, 1.088, -3.848], [-1.539, 6.531, -2.309], [-3.079, 3.265, -2.309], [1.539, 2.177, -2.309], [0.0, 7.619, -2.309], [1.539, 6.531, -2.309], [0.0, 3.265, -2.309], [-1.539, 2.177, -2.309], [3.079, 3.265, -2.309], [-6.157, 4.354, -0.77], [-1.539, 5.442, -0.77], [3.079, 4.354, -0.77], [1.539, 1.088, -0.77], [-3.079, 4.354, -0.77], [1.539, 5.442, -0.77], [0.0, 4.354, -0.77], [-1.539, 1.088, -0.77], [1.539, 2.177, 0.77], [0.0, 7.619, 0.77], [-1.539, 2.177, 0.77], [3.079, 3.265, 0.77], [-1.539, 6.531, 0.77], [-3.079, 3.265, 0.77], [1.539, 6.531, 0.77], [0.0, 3.265, 0.77], [3.079, 4.354, 2.309], [1.539, 1.088, 2.309], [0.0, 4.354, 2.309], [-1.539, 1.088, 2.309], [-6.157, 4.354, 2.309], [-1.539, 5.442, 2.309], [-3.079, 4.354, 2.309], [1.539, 5.442, 2.309], [-1.539, 2.177, 3.848], [3.079, 3.265, 3.848], [1.539, 6.531, 3.848], [0.0, 3.265, 3.848], [1.539, 2.177, 3.848], [0.0, 7.619, 3.848], [-1.539, 6.531, 3.848], [-3.079, 3.265, 3.848], [0.005, 4.356, 5.392], [-1.544, 1.088, 5.384], [-3.073, 4.355, 5.38], [1.539, 5.455, 5.421], [3.074, 4.355, 5.392], [-4.618, 5.429, 5.374], [-0.006, 0.002, 5.38], [-1.536, 5.441, 5.385], [1.539, 2.126, 6.911], [-1.563, 2.167, 6.939], [-1.514, 6.521, 6.94], [-3.07, 3.284, 6.927], [-0.008, 7.638, 6.928], [0.016, 3.215, 6.937], [3.063, 3.215, 6.937], [1.539, 6.576, 6.974], [0.045, 4.362, 8.42], [3.032, 4.361, 8.421], [4.532, 5.446, 8.438], [-1.453, 5.446, 8.439], [-4.618, 5.363, 8.438], [-2.98, 4.368, 8.492], [6.059, 4.366, 8.494], [1.538, 5.508, 8.523], [1.538, 2.248, 9.81], [-2.817, 2.125, 10.159], [-0.246, 6.476, 10.16], [1.549, 4.411, 10.732], [-4.61, 4.354, 10.77], [4.699, 4.324, 11.006], [-1.616, 4.326, 11.006], [-2.786, 6.538, 11.796], [-0.291, 2.183, 11.798], [1.543, 6.549, 12.082], [-0.302, 7.977, 13.299], [3.401, 5.088, 13.262], [-0.315, 5.085, 13.262], [-2.77, 3.626, 13.302], [-4.617, 5.374, 13.233], [1.542, 3.352, 13.222], [1.543, 6.525, 14.45], [-0.245, 2.183, 14.834], [-2.827, 6.537, 14.833], [-4.614, 4.353, 15.621], [1.543, 4.353, 15.612], [-1.532, 4.362, 15.618], [4.625, 4.362, 15.617], [-2.828, 2.182, 16.401], [-0.244, 6.536, 16.401], [1.543, 2.171, 16.783], [-0.304, 3.621, 17.933], [-2.757, 5.086, 17.97], [-0.315, 0.73, 17.969], [3.39, 3.624, 17.932], [1.542, 5.369, 18.0], [-4.614, 3.349, 18.012]]}, "structure_relaxed_in_r2scan": {"lattice_angstrom": [[6.157, 4.354, 0.0], [-6.157, 4.354, 0.0], [1.538, 2.148, 31.26]], "species": ["Si", "Nb", "Nb", "Si", "Si", "Nb", "Nb", "Nb", "Nb", "Si", "C", "Si", "Si", "C", "C", "C", "Si", "Si", "Si", "C", "C", "C", "C", "Si", "Si", "Si", "Si", "C", "Si", "C", "Si", "C", "Si", "C", "Si", "C", "Si", "C", "Si", "C", "Si", "C", "Si", "C", "Si", "C", "Si", "C", "Si", "C", "Si", "C", "Si", "C", "Si", "C", "Si", "C", "Si", "C", "Si", "C", "Si", "C", "Si", "C", "Si", "C", "Si", "C", "Si", "C", "Si", "C", "Si", "C", "Si", "C", "Si", "C", "Si", "C", "Si", "C", "Si", "C", "Si", "C", "Si", "C", "Si", "Si", "Si", "C", "C", "C", "C", "Si", "Si", "Si", "C", "C", "C", "Si", "Si", "C", "Si", "Nb", "Nb", "Nb", "Nb", "Si", "Si", "Nb", "Nb", "Si", "Nb", "Nb", "Nb", "Nb", "Si", "Si", "Si", "Nb", "Nb", "Nb", "Nb", "Si", "Si", "Nb", "Nb", "Si", "Nb", "Nb", "Nb", "Nb", "Si", "Si"], "cartesian_positions_angstrom": [[0.001, 0.07, -12.1], [-1.831, 4.437, -11.776], [1.835, 4.437, -11.775], [-2.941, 2.196, -11.031], [2.945, 2.195, -11.031], [0.001, 2.23, -10.77], [-0.002, 6.63, -10.746], [4.368, 4.306, -10.213], [-4.368, 4.306, -10.212], [0.004, 4.488, -9.757], [-0.001, 7.707, -8.53], [-1.644, 2.176, -8.484], [1.643, 2.177, -8.483], [-0.0, 3.192, -8.444], [-3.17, 3.267, -8.438], [3.168, 3.268, -8.437], [1.478, 6.555, -8.421], [-1.48, 6.556, -8.42], [-0.001, 0.048, -6.968], [1.524, 5.397, -6.94], [-1.526, 5.397, -6.941], [-1.549, 1.103, -6.916], [1.548, 1.102, -6.916], [-3.103, 4.342, -6.937], [3.102, 4.342, -6.937], [-0.0, 4.308, -6.906], [1.538, 6.533, -5.395], [-0.0, 3.252, -5.372], [-1.538, 6.533, -5.395], [-3.08, 3.266, -5.381], [-1.546, 2.18, -5.379], [3.079, 3.266, -5.38], [1.546, 2.18, -5.379], [-0.0, 7.628, -5.42], [-3.079, 4.354, -3.848], [1.539, 5.442, -3.848], [0.0, 0.0, -3.848], [-1.539, 5.442, -3.848], [0.0, 4.354, -3.848], [-1.539, 1.088, -3.848], [3.079, 4.354, -3.848], [1.539, 1.088, -3.848], [-1.539, 6.531, -2.309], [-3.079, 3.265, -2.309], [1.539, 2.177, -2.309], [0.0, 7.619, -2.309], [1.539, 6.531, -2.309], [0.0, 3.265, -2.309], [-1.539, 2.177, -2.309], [3.079, 3.265, -2.309], [-6.157, 4.354, -0.77], [-1.539, 5.442, -0.77], [3.079, 4.354, -0.77], [1.539, 1.088, -0.77], [-3.079, 4.354, -0.77], [1.539, 5.442, -0.77], [0.0, 4.354, -0.77], [-1.539, 1.088, -0.77], [1.539, 2.177, 0.77], [0.0, 7.619, 0.77], [-1.539, 2.177, 0.77], [3.079, 3.265, 0.77], [-1.539, 6.531, 0.77], [-3.079, 3.265, 0.77], [1.539, 6.531, 0.77], [0.0, 3.265, 0.77], [3.079, 4.354, 2.309], [1.539, 1.088, 2.309], [0.0, 4.354, 2.309], [-1.539, 1.088, 2.309], [-6.157, 4.354, 2.309], [-1.539, 5.442, 2.309], [-3.079, 4.354, 2.309], [1.539, 5.442, 2.309], [-1.539, 2.177, 3.848], [3.079, 3.265, 3.848], [1.539, 6.531, 3.848], [0.0, 3.265, 3.848], [1.539, 2.177, 3.848], [0.0, 7.619, 3.848], [-1.539, 6.531, 3.848], [-3.079, 3.265, 3.848], [0.001, 4.355, 5.395], [-1.54, 1.088, 5.38], [-3.072, 4.355, 5.38], [1.539, 5.45, 5.42], [3.077, 4.355, 5.395], [-4.618, 5.427, 5.372], [-0.007, 0.001, 5.379], [-1.538, 5.442, 5.38], [1.539, 2.127, 6.906], [-1.563, 2.162, 6.936], [-1.516, 6.516, 6.936], [-3.07, 3.276, 6.916], [-0.01, 7.629, 6.916], [0.014, 3.216, 6.94], [3.063, 3.216, 6.94], [1.539, 6.576, 6.968], [0.06, 4.373, 8.42], [3.018, 4.373, 8.42], [4.527, 5.44, 8.436], [-1.449, 5.44, 8.436], [-4.618, 5.36, 8.442], [-2.974, 4.348, 8.483], [6.052, 4.347, 8.483], [1.539, 5.525, 8.529], [1.538, 2.296, 9.759], [-2.826, 2.115, 10.213], [-0.25, 6.469, 10.212], [1.54, 4.438, 10.744], [-4.617, 4.389, 10.768], [4.749, 4.352, 11.031], [-1.67, 4.354, 11.031], [-2.785, 6.591, 11.776], [-0.294, 2.237, 11.776], [1.54, 6.582, 12.099], [-0.301, 8.027, 13.312], [3.411, 5.134, 13.272], [-0.331, 5.134, 13.272], [-2.776, 3.674, 13.312], [-4.617, 5.418, 13.226], [1.54, 3.395, 13.21], [1.54, 6.559, 14.458], [-0.246, 2.222, 14.817], [-2.832, 6.576, 14.816], [-4.617, 4.383, 15.641], [1.54, 4.383, 15.619], [-1.539, 4.398, 15.63], [4.618, 4.398, 15.63], [-2.831, 2.222, 16.443], [-0.246, 6.575, 16.443], [1.54, 2.203, 16.801], [-0.3, 3.668, 17.946], [-2.745, 5.129, 17.989], [-0.333, 0.776, 17.988], [3.38, 3.668, 17.947], [1.54, 5.414, 18.033], [-4.617, 3.391, 18.049]]}}], "run_times": ["structure search with the learned potential PET-MAD (138 atoms): 611 s on 16 vCPUs (AMD EPYC).", "r²SCAN relaxation in our DFT code (138 atoms): 70 s on 16 vCPUs (Intel Xeon).", "r²SCAN single point in our DFT code (138 atoms): 301 s on 16 vCPUs (Intel Xeon)."]}